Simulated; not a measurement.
{"formula": "BaP10", "space_group": "Cmc2_1", "property": "Bader charges", "method": {"name": "r²SCAN, with Bader's analysis of the density", "program": "our DFT code", "known_error": "In our tests on over 100 crystals, our DFT code's and VASP's mean charges of an element differed by 0.01 e in the median, and by about 0.3 e at most, in perchlorates, where our DFT code's match a calculation with all the electrons."}, "notes": ["Sites are numbered by element in the order of the structure's list, and are given only where an element's atoms differ by 0.05 e or more.", "A Bader charge is not an oxidation state: in a salt it's usually smaller, and in an alloy it also counts how the atoms share the space.", "Our own script averages the atoms' charges, and gives any maximum of the density on a bond between two like atoms of a non-metal or metalloid to those atoms.", "The remaining notes are on the crystal's structure and ground state.", "The gap in r²SCAN is typically 20 to 30% too narrow, by our tests."], "structure": {"cell": {"a": 6.486, "b": 12.86, "c": 12.123}, "sites": [["Ba", "4a", 0, 0.1869, 0], ["P", "4a", 0, 0.0682, 0.4482], ["P", "4a", 0, 0.0908, 0.726], ["P", "4a", 0, 0.1879, 0.5779], ["P", "4a", 0, 0.39, 0.4005], ["P", "4a", 0, 0.4087, 0.2234], ["P", "4a", 0, 0.4472, 0.9404], ["P", "8b", 0.2453, 0.3747, 0.8409], ["P", "8b", 0.2496, 0.0228, 0.1906]], "relaxed_in": "r²SCAN", "starting_structure": "a calculated one from the Materials Project"}, "values": {"mean_charges_e": {"Ba": 1.49, "P": -0.15}, "charges_of_unlike_sites_e": {"P1": -0.12, "P2": -0.1, "P3": -0.28, "P4": -0.27, "P5": -0.04, "P6": -0.12, "P7": -0.15, "P8": -0.14}, "mean_basin_volumes_Å3": {"Ba": 28.8, "P": 22.4}}, "ground_state": {"method": "r²SCAN", "program": "our DFT code", "energy_above_hull_meV_per_atom": 0, "magnetic_order": "none"}, "run_times": {"this_property": ["Our DFT code, r²SCAN single point with Bader charges (22 atoms, 108 k-points): 16 s on 16 vCPUs (Intel Xeon)."]}}